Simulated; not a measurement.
{"formula": "La3Ga5O12", "space_group": "Ia-3d", "property": "orbital make-up of the electronic states", "method": {"name": "r²SCAN, with Löwdin's projections of the states", "program": "our DFT code", "known_error": "In our tests on 61 crystals, our DFT code and VASP agreed within 0.05 eV on a centre and 1 point on a share nine times in ten, but another choice of orbitals often changes a share by 10 to 60% of itself, and typically moves a centre by 0.1 eV, or by 0.3 for an early metal's d and 0.7 for a metal's p."}, "notes": ["Our DFT code projects the states on free atoms' orbitals, made orthogonal by Löwdin's method, and our own script averages over energy, so counts and shares are approximate.", "A shell's centre is the mean energy of the middle 80% of its filled states, over all its element's atoms, and its marks are the means around their 10% and 90% points. Its count includes its share of the bonds, so a formally empty shell has one too.", "What a shell has below the lowest energy that is counted, as in the 2s bands of N, O and F, is left out, so its count can be short.", "Energies are from the valence-band top, and states are counted down to −12 eV, or −17 for Ga 4s. A shell may have gaps between its marks, so its centre is a mean and needn't be a level. Weight in a distant band can pull a mark far out, and the centre too.", "The shares of the highest filled and the lowest empty state are means over any states that are degenerate with them. Those within 0.3 eV can differ, since a flatter band nearby can outweigh that state.", "The d shell of La is wide enough to take in part of the neighbours' states, so its weight in the filled states can be too high.", "The f shell of La is empty in the free atom, so its count is mixed in from other states, and its weight in the filled states depends much on the projection.", "The remaining notes are on the crystal's structure and ground state.", "The gap in r²SCAN is typically 20 to 30% too narrow, by our tests."], "caution": "Some of these results are doubtful; see the notes after them.", "values": {"filled_shells": {"La 5d": {"electrons_per_atom": 1.1, "centre_eV": -2.26, "lower_mark_eV": -4.6, "upper_mark_eV": -0.9}, "La 4f": {"electrons_per_atom": 0.2, "centre_eV": -1.32, "lower_mark_eV": -3.8, "upper_mark_eV": -0.4}, "Ga 4s": {"electrons_per_atom": 0.5, "centre_eV": -5.29, "lower_mark_eV": -7.2, "upper_mark_eV": -3.3}, "Ga 4p": {"electrons_per_atom": 0.7, "centre_eV": -2.98, "lower_mark_eV": -4.5, "upper_mark_eV": -1.6}, "O 2p": {"electrons_per_atom": 4.9, "centre_eV": -1.77, "lower_mark_eV": -4.4, "upper_mark_eV": -0.5}}, "shares_within_0.3_eV_of_the_valence_band_top_percent": {"O 2p": 92, "La 4f": 1, "La 5d": 1, "the rest": 5}, "shares_within_0.3_eV_of_the_conduction_band_bottom_percent": {"Ga 4s": 31, "La 5d": 16, "O 2p": 4, "La 4f": 1, "Ga 4p": 1, "the rest": 46}, "shares_of_the_highest_filled_state_percent": {"O 2p": 92, "Ga 4p": 1, "the rest": 6}, "shares_of_the_lowest_empty_state_percent": {"Ga 4s": 32, "La 5d": 15, "O 2p": 2, "La 4f": 1, "the rest": 51}}, "structure": {"cell": {"a": 12.662}, "sites": [["La", "24c", 0.125, 0, 0.25], ["Ga", "16a", 0, 0, 0], ["Ga", "24d", 0.375, 0, 0.25], ["O", "96h", 0.0314, 0.0498, 0.6478]], "relaxed_in": "r²SCAN", "starting_structure": "a calculated one from the Materials Project"}, "ground_state": {"method": "r²SCAN", "program": "our DFT code", "energy_above_hull_meV_per_atom": 0, "magnetic_order": "none"}, "notes_on_the_results": {"notes": ["The rest of the states lies in shells that aren't named, such as most elements' outer s, or in no orbital, as between the atoms. At the conduction-band bottom it is so large that the named shells are a poor description. Most metals' empty p shells aren't projected on, so their neighbours' counts and shares take in part of that weight."]}, "run_times": {"this_property": ["Our DFT code, r²SCAN single point with density of states (80 atoms, 3×3×3 k-mesh, 7×7×7 k-mesh for the density of states): 2.9 min on 16 vCPUs (AMD EPYC)."]}}